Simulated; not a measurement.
{"formula": "SrMgIn2", "space_group": "P4/mmm", "property": "Bader charges", "method": {"name": "r²SCAN, with Bader's analysis of the density", "program": "our DFT code", "known_error": "In our tests on over 100 crystals, our DFT code's and VASP's mean charges of an element differed by 0.01 e in the median, and by about 0.3 e at most, in perchlorates, where our DFT code's match a calculation with all the electrons."}, "notes": ["A Bader charge is not an oxidation state: in a salt it's usually smaller, and in an alloy it also counts how the atoms share the space.", "Our own script averages the atoms' charges, and gives any maximum of the density on a bond between two like atoms of a non-metal or metalloid to those atoms.", "Electrons between the atoms, as in an electride, count as an atom's unless the density has a maximum there."], "values": {"mean_charges_e": {"Sr": 1.27, "Mg": 1.43, "In": -1.35}, "mean_basin_volumes_Å3": {"Sr": 21.4, "Mg": 8.4, "In": 39.9}}, "structure": {"cell": {"a": 3.758, "c": 7.751}, "sites": [["Sr", "1a", 0, 0, 0], ["Mg", "1b", 0, 0, 0.5], ["In", "2h", 0.5, 0.5, 0.2957]], "relaxed_in": "r²SCAN", "starting_structure": "a calculated one from the Alexandria database"}, "ground_state": {"method": "r²SCAN", "program": "our DFT code", "energy_above_hull_meV_per_atom": 91, "magnetic_order": "none"}, "notes_on_the_results": {"notes": ["The remaining notes are on the crystal's structure and ground state.", "Another structure of this formula, one from Alexandria in space group Pnma, lies 65 meV per atom below the crystal."]}, "run_times": {"this_property": ["Our DFT code, r²SCAN single point with Bader charges (4 atoms, 1,960 k-points): 19 s on 4 vCPUs (Intel Xeon)."]}}